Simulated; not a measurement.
{"formula": "MnCrTe4", "space_group": "P2/m", "property": "orbital make-up of the electronic states", "method": {"name": "r²SCAN+rVV10, with Löwdin's projections of the states", "program": "our DFT code", "known_error": "In our tests on 61 crystals, our DFT code and VASP agreed within 0.05 eV on a centre and 1 point on a share nine times in ten, but another choice of orbitals often changes a share by 10 to 60% of itself, and typically moves a centre by 0.1 eV, or by 0.3 for an early metal's d and 0.7 for a metal's p."}, "notes": ["Our DFT code projects the states on free atoms' orbitals, made orthogonal by Löwdin's method, and our own script averages over energy, so counts and shares are approximate.", "A shell's centre is the mean energy of the middle 80% of its filled states, over all its element's atoms, and its marks are the means around their 10% and 90% points. Its count includes its share of the bonds, so a formally empty shell has one too.", "Energies are from the Fermi level, and states are counted down to −12 eV, or −17 for Cr 3d, Te 5s and Te 5p. A shell may have gaps between its marks, so its centre is a mean and needn't be a level. Weight in a distant band can pull a mark far out, and the centre too.", "Densities of states are of both spins, and are converged to about 5%, except beside narrow peaks and in dips. Those at the Fermi level are averaged over about 0.1 eV, so beside a steep edge they take in its tail.", "The rest of the states lies in shells that aren't named, such as most elements' outer s, or in no orbital, as between the atoms. Most metals' empty p shells aren't projected on, so their neighbours' counts and shares take in part of that weight.", "These states are calculated without spin–orbit coupling, which would split Te 5p.", "The remaining notes are on the crystal's structure and ground state.", "r²SCAN+rVV10 can give a metal moments that are too large, or that the real one lacks, and can choose the wrong order."], "caution": "The crystal's structure or ground state is in some doubt; see the notes after the results.", "values": {"filled_shells": {"Mn 3d": {"electrons_per_atom": 5.5, "centre_eV": -3.34, "lower_mark_eV": -4.6, "upper_mark_eV": -1.7}, "Cr 3d": {"electrons_per_atom": 4.9, "centre_eV": -2.01, "lower_mark_eV": -4.2, "upper_mark_eV": -0.9}, "Te 5s": {"electrons_per_atom": 1.9, "centre_eV": -11.13, "lower_mark_eV": -12.1, "upper_mark_eV": -8.1}, "Te 5p": {"electrons_per_atom": 4.4, "centre_eV": -2.74, "lower_mark_eV": -4.8, "upper_mark_eV": -0.8}}, "states_at_the_fermi_level_per_eV_per_atom": 0.32, "mean_states_per_eV_per_atom_in_ranges_from_the_fermi_level": {"−1.5 to 0 eV": 0.68, "−0.3 to 0 eV": 0.38, "0 to 0.3 eV": 0.28, "0 to 1.5 eV": 0.48}, "shares_at_the_fermi_level_percent": {"Te 5p": 80, "Cr 3d": 10, "Mn 3d": 6, "Te 5s": 1, "the rest": 4}, "states_at_the_fermi_level_per_eV_per_atom_of_its_element": {"Mn 3d": 0.11, "Cr 3d": 0.18, "Te 5s": 0.005, "Te 5p": 0.38}}, "structure": {"cell": {"a": 5.943, "b": 3.922, "c": 6.769, "beta": 90.23}, "sites": [["Mn", "1a", 0, 0, 0], ["Cr", "1f", 0, 0.5, 0.5], ["Te", "2m", 0.2534, 0, 0.335], ["Te", "2n", 0.2461, 0.5, 0.8354]], "relaxed_in": "r²SCAN+rVV10", "starting_structure": "a calculated one from the Alexandria database"}, "ground_state": {"method": "r²SCAN+rVV10", "program": "our DFT code", "energy_above_hull_meV_per_atom": 0, "magnetic_order": "antiferromagnetic", "kind_of_order_is_decided_in_this_method": false}, "notes_on_the_results": {"notes": ["Within 1.5 eV of the Fermi level the density of states, per eV and atom and averaged over about 0.1 eV, is highest (1.09) at +1.45 eV. Within 1.5 eV of the Fermi level it is lowest (0.18) at +0.50 eV.", "The remaining notes are on the crystal's structure and ground state.", "The magnetic order is undecided, since the lowest states are too close to rank with confidence."]}, "run_times": {"this_property": ["Our DFT code, r²SCAN+rVV10 single point with density of states (12 atoms, 162 k-points, 1,020-point k-mesh for the density of states, spin-polarised): 82 s on 16 vCPUs (AMD EPYC)."]}}